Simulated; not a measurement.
{"formula": "LaPd2Si2", "space_group": "I4/mmm", "property": "electron–phonon coupling and superconductivity", "method": {"name": "Harmonic phonons and their coupling to the electrons by linear response in r²SCAN, without spin–orbit coupling, and then the isotropic Eliashberg equations, with an assumed μ* of 0.13, the conventional value (arXiv:cond-mat/9604124), which we take at the phonons' root mean square energy", "program": "dft", "known_error": "In our tests on 39 superconductors it gave 0.3 to 5.5 times the measured transition temperature, and typically 1.3 times, on 20 its λ was typically 1.5 times the value inferred from experiment, and a few metals that hardly superconduct, or don't, got transitions of up to 12 K."}, "notes": ["The mesh of phonons stands for a supercell 12 Å wide. The electrons' smearing of 0.4 eV, with which the phonons were calculated, can hide a weak charge-density wave. For the sums over the Fermi surface, the phonons and their coupling were interpolated onto a much denser mesh.", "Our own script gets the gap at 0 K, which is Δ and not 2Δ, from the isotropic transition by Mitrović's fit, the coherence length from that gap, and the penetration depth from λ and the plasma energy, as means over directions for a crystal without defects."], "caution": "Some of these results are doubtful; see the notes after them.", "structure": {"cell": {"a": 4.293, "c": 9.927}, "sites": [["La", "2a", 0, 0, 0], ["Pd", "4d", 0, 0.5, 0.25], ["Si", "4e", 0, 0, 0.3786]], "relaxed_in": "r²SCAN", "starting_structure": "a calculated one from the Materials Project"}, "values": {"electron_phonon_coupling_lambda": 0.41, "lambda_by_the_element_that_moves": {"La": 0.08, "Pd": 0.22, "Si": 0.11}, "three_lowest_branches_share_of_lambda_percent": 36, "most_strongly_coupled_share_of_the_zone_that_gives_half_of_lambda_percent": 41, "superconducting_temperature_K": 0.32, "superconducting_temperature_at_other_mu_star_K": {"0.10": 0.72, "0.16": 0.11}, "superconducting_temperature_anisotropic_K": 0.45, "superconducting_temperature_by_mcmillans_formula_K": 0.37, "superconducting_temperature_by_allen_and_dynes_formula_K": 0.38, "superconducting_gap_meV": 0.048, "london_penetration_depth_nm": 45, "coherence_length_nm": 2000, "sommerfeld_coefficient_with_phonon_enhancement_mJ_per_K2_per_mol_of_formula_units": 7.3, "states_of_both_spins_at_fermi_level_per_eV_per_atom": 0.44, "plasma_energy_eV": 5.2, "root_mean_square_fermi_speed_1e6_m_per_s": 0.66, "coupling_weighted_logarithmic_mean_phonon_energy_meV": 15, "coupling_weighted_root_mean_square_phonon_energy_meV": 21, "lambda_times_mean_square_phonon_energy_meV2": 180, "phonon_energy_below_which_half_of_lambda_lies_meV": 13, "highest_phonon_energy_meV": 46}, "measured": ["The measured superconducting critical temperature is 0.39 K (quoted by Kasahara et al., arXiv:0708.0129, 2007).", "The measured Sommerfeld coefficient is 6 mJ/K² per mole of formula units, at a low temperature, from the heat capacity (quoted by Sheikin et al., arXiv:cond-mat/0206573, 2002).", "A measured coefficient includes the enhancement of the electrons' mass by phonons and by spin fluctuations.", "Measured: Sommerfeld coefficient 1.2 mJ/(K² mol of atoms) (at a low temperature, from the heat capacity)."], "ground_state": {"method": "r²SCAN", "program": "dft", "energy_above_hull_meV_per_atom": 0, "magnetic_order": "none"}, "notes_on_the_results": {"notes": ["The density of states is averaged over much less than 0.1 eV, and a mean over that range differs from it.", "The anisotropic transition temperature is from equations that let the gap vary over the Fermi surface, and follow the density of states away from the Fermi level. At a quarter of that temperature, the middle 90% of the states at the Fermi level have gaps of 0.040 to 0.092 meV, a spread of 87% of their mean. With a transition under 1 K, that spread is unsure, and isn't among the values.", "With an eighth of the points on the mesh for the Fermi surface, λ comes out 2% higher, and the transition within 0.1 K. The full mesh's density of states is within 3% of the converged one. The phonons' own mesh wasn't refined. At q = (0.5, 0, 0.5) in the reciprocal axes of the cell that is given, where a distortion would double the primitive cell, the phonons are merely interpolated, so an instability there could be missed."]}, "run_times": {"this_property": ["r²SCAN single point, 2 runs (5 atoms): 6 s (128 k-points) and 11 s (972 k-points) on 4 vCPUs (AMD EPYC).", "r²SCAN relaxation (5 atoms, 400 k-points, 4 steps): 11 s on 4 vCPUs (AMD EPYC).", "r²SCAN DFPT electron–phonon coupling with its ground state, Boltzmann resistivity and Eliashberg equations (5 atoms, 432 k-points, 16-point q-mesh, 8,192-point fine k- and q-mesh): 41 min on 16 vCPUs (AMD EPYC).", "Together these used 11 vCPU-hours."]}}